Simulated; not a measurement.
{"formula": "GeS", "space_group": "Imm2", "property": "orbital make-up of the electronic states", "method": {"name": "r²SCAN+rVV10, with Löwdin's projections of the states", "program": "our DFT code", "known_error": "In our tests on 61 crystals, our DFT code and VASP agreed within 0.05 eV on a centre and 1 point on a share nine times in ten, but another choice of orbitals often changes a share by 10 to 60% of itself, and typically moves a centre by 0.1 eV, or by 0.3 for an early metal's d and 0.7 for a metal's p."}, "notes": ["Our DFT code projects the states on free atoms' orbitals, made orthogonal by Löwdin's method, and our own script averages over energy, so counts and shares are approximate.", "A shell's centre is the mean energy of the middle 80% of its filled states, over all its element's atoms, and its marks are the means around their 10% and 90% points. Its count includes its share of the bonds, so a formally empty shell has one too.", "Energies are from the valence-band top, and states are counted down to −17 eV. A shell may have gaps between its marks, so its centre is a mean and needn't be a level. Weight in a distant band can pull a mark far out, and the centre too.", "The shares of the highest filled and the lowest empty state are means over any states that are degenerate with them. Those within 0.3 eV can differ, since a flatter band nearby can outweigh that state.", "The rest of the states lies in shells that aren't named, such as most elements' outer s, or in no orbital, as between the atoms."], "caution": "The crystal's structure or ground state is in some doubt; see the notes after the results.", "values": {"filled_shells": {"Ge 4s": {"electrons_per_atom": 1.8, "centre_eV": -6.81, "lower_mark_eV": -12.0, "upper_mark_eV": -1.0}, "Ge 4p": {"electrons_per_atom": 2.0, "centre_eV": null, "lower_mark_eV": null, "upper_mark_eV": -1.2}, "S 3p": {"electrons_per_atom": 4.4, "centre_eV": -3.6, "lower_mark_eV": -7.6, "upper_mark_eV": -1.1}}, "shares_within_0.3_eV_of_the_valence_band_top_percent": {"S 3p": 58, "Ge 4s": 24, "Ge 4p": 16, "the rest": 2}, "shares_within_0.3_eV_of_the_conduction_band_bottom_percent": {"Ge 4p": 67, "S 3p": 13, "Ge 4s": 9, "the rest": 11}, "shares_of_the_highest_filled_state_percent": {"S 3p": 67, "Ge 4s": 19, "Ge 4p": 12, "the rest": 1}, "shares_of_the_lowest_empty_state_percent": {"Ge 4p": 69, "S 3p": 10, "Ge 4s": 9, "the rest": 11}}, "structure": {"cell": {"a": 3.564, "b": 12.023, "c": 4.46}, "sites": [["Ge", "4d", 0, 0.1433, 0], ["S", "4d", 0, 0.3379, 0.136]], "relaxed_in": "r²SCAN+rVV10", "starting_structure": "a calculated one from the Alexandria database"}, "ground_state": {"method": "r²SCAN+rVV10", "program": "our DFT code", "energy_above_hull_meV_per_atom": 80, "magnetic_order": "none"}, "notes_on_the_results": {"notes": ["Part of Ge 4p lies far down, among the s bands, which pull its lower mark down to −13.1 eV, and can pull its centre too, which comes out at −4.41 eV, so neither is given as a value.", "The remaining notes are on the crystal's structure and ground state.", "Another structure of this formula, a measured one (COD 2107064) in space group Pnma, lies 60 meV per atom below the crystal.", "In r²SCAN+rVV10, a gap as narrow as this crystal's is often half the real one, or less."]}, "run_times": {"this_property": ["Our DFT code, r²SCAN+rVV10 single point with density of states (4 atoms, 9×9×9 k-mesh, 16×16×16 k-mesh for the density of states): 21 s on 16 vCPUs (AMD EPYC)."]}}